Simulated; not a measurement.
{"formula": "SiC", "space_group": "F-43m", "property": "the optical frequencies, with the atoms that move in each", "method": {"name": "lattice dynamics at Γ, starting from the crystal as relaxed in r²SCANh", "program": "our DFT code", "run_in": "r²SCANh", "as_run": ["Our DFT code calculated the vibrations at Γ by perturbation theory in r²SCANh, for the relaxed crystal."], "in_general": "The harmonic frequencies at the zone centre of the primitive cell are calculated in the ground state's own method and magnetic order, for a metal or an insulator. They leave out the longitudinal shift, anharmonicity and the rest of the zone, so they can't show that a crystal is stable. Against 15 or more crystals' measurements, r²SCAN's and HSE06's highest frequency was typically 2 or 3% off, more if soft. Our DFT code gives the force constants, or VASP the forces on displaced atoms, from which our own scripts take them. The scripts impose the crystal's symmetry and the acoustic sum rule, and find the modes."}, "notes": ["Our DFT code calculated the vibrations at Γ by perturbation theory in r²SCANh, for the relaxed crystal."], "structure": {"cell": {"a": 4.348}, "sites": [["Si", "4a", 0, 0, 0], ["C", "4c", 0.25, 0.25, 0.25]], "relaxed_in": "r²SCANh", "starting_structure": "a measured one from the Crystallography Open Database"}, "values": {"lowest_optical_vibration_at_Γ_in_cm⁻¹": 808, "highest_vibration_at_Γ_without_the_longitudinal_shift_in_cm⁻¹": 808}, "notes_on_the_results": {"notes": ["Optical vibrations at Γ in cm⁻¹: 808 (×3). Its kinetic energy is 70% C and 30% Si. In a polar crystal these are the transverse frequencies.", "Each element's frequency in cm⁻¹, if one of its atoms moved in every primitive cell, all in step, with the other atoms held, as a root mean square over sites and directions: Si 442 and C 676. That leaves out the forces between an atom and its own copies, the nearest 3.1 Å away, so an atom that moved alone could be far faster. The root mean square of all the frequencies at Γ, with the three acoustic ones as zero, is 571 cm⁻¹."]}, "run_times": {"this_calculation": ["Our DFT code, r²SCANh DFPT Γ-point phonons with their ground state (2 atoms, 432 k-points): 10 s on 16 vCPUs (Intel Xeon)."]}}